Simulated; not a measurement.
{"formula": "LiO2", "space_group": "Pnnm", "property": "a calculation that gave no result", "of": {"calculation": "magnetocrystalline anisotropy", "settings": {"functional": "r2SCAN", "self-consistent": false}}, "method": {"name": "magnetocrystalline anisotropy, for the crystal as relaxed in r²SCAN", "program": "dft"}, "notes": ["The remaining notes are on the crystal's structure and ground state.", "r²SCAN can choose the wrong magnetic order, or give one to a crystal that really has none."], "caution": "The crystal's structure or ground state is in some doubt; see the notes after the results.", "structure": {"cell": {"a": 4.052, "b": 4.835, "c": 2.741}, "sites": [["Li", "2a", 0, 0, 0], ["O", "4g", 0.1218, 0.4087, 0]], "relaxed_in": "r²SCAN", "starting_structure": "a calculated one from the Alexandria database"}, "ground_state": {"method": "r²SCAN", "program": "dft", "energy_above_hull_meV_per_atom": 40, "magnetic_order": "antiferromagnetic"}, "notes_on_the_results": {"notes": ["The anisotropy is not settled, since second variation couldn't be solved, and self-consistent runs alone aren't made for an order of so low a symmetry. The finest k-mesh has 144 points, with a smearing of 0.05 eV.", "The remaining notes are on the crystal's structure and ground state.", "In r²SCAN, a gap as narrow as this crystal's is often half the real one, or less."]}, "run_times": {"this_calculation": ["r²SCAN single point with force-theorem magnetic anisotropy, stopped by an error (12 atoms, 144 k-points, spin-polarised): 12 s on 16 vCPUs (AMD EPYC).", "r²SCAN single point (12 atoms, 144 k-points, spin-polarised): 9 s on 4 vCPUs (AMD EPYC).", "pymatgen, Ewald sums of magnetic dipoles: 2 s on 4 vCPUs (AMD EPYC).", "Together these used 3.9 vCPU-minutes."]}}